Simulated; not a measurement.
{"formula": "C2H6ClNO4S2", "space_group": "P2_1/c", "property": "Bader charges", "method": {"name": "r²SCAN+rVV10, with Bader's analysis of the density", "program": "our DFT code", "known_error": "In our tests on over 100 crystals, our DFT code's and VASP's mean charges of an element differed by 0.01 e in the median, and by about 0.3 e at most, in perchlorates, where our DFT code's match a calculation with all the electrons."}, "notes": ["Sites are numbered by element in the order of the structure's list, and are given only where an element's atoms differ by 0.05 e or more.", "A Bader charge is not an oxidation state: in a salt it's usually smaller, and in an alloy it also counts how the atoms share the space.", "Our own script averages the atoms' charges, and gives any maximum of the density on a bond between two like atoms of a non-metal or metalloid to those atoms.", "The remaining notes are on the crystal's structure and ground state.", "In a crystal of molecules, the gap in r²SCAN+rVV10 was typically 35 to 45% narrower than by G₀W₀ in our tests."], "structure": {"cell": {"a": 7.655, "b": 10.019, "c": 11.675, "beta": 127.56}, "sites": [["C", "4e", 0.0195, 0.124, 0.3228], ["C", "4e", 0.371, 0.0284, 0.1098], ["H", "4e", 0.0334, 0.5271, 0.2304], ["H", "4e", 0.1189, 0.6911, 0.217], ["H", "4e", 0.1227, 0.116, 0.44], ["H", "4e", 0.2222, 0.0868, 0.0381], ["H", "4e", 0.379, 0.5556, 0.5539], ["H", "4e", 0.5183, 0.0897, 0.161], ["O", "4e", 0.0471, 0.2072, 0.1219], ["O", "4e", 0.1454, 0.588, 0.6834], ["O", "4e", 0.2721, 0.1764, 0.8585], ["O", "4e", 0.45, 0.1242, 0.6613], ["N", "4e", 0.3919, 0.092, 0.3476], ["S", "4e", 0.173, 0.2037, 0.2766], ["S", "4e", 0.3628, 0.54, 0.7446], ["Cl", "4e", 0.3503, 0.6633, 0.0501]], "relaxed_in": "r²SCAN+rVV10", "starting_structure": "a measured one from the Crystallography Open Database"}, "values": {"mean_charges_e": {"C": -0.2, "H": 0.13, "O": -1.36, "N": -1.05, "S": 2.99, "Cl": 0.14}, "charges_of_unlike_sites_e": {"H1": 0.13, "H2": 0.12, "H3": 0.15, "H4": 0.16, "H5": 0.12, "H6": 0.09, "S1": 2.95, "S2": 3.03}, "mean_basin_volumes_Å3": {"C": 10.9, "H": 5.8, "O": 17.3, "N": 11.0, "S": 5.9, "Cl": 26.2}}, "ground_state": {"method": "r²SCAN+rVV10", "program": "our DFT code", "energy_above_hull_meV_per_atom": 374, "magnetic_order": "none"}, "notes_on_the_results": {"notes": ["The remaining notes are on the crystal's structure and ground state.", "Its volume ends 5% smaller than in the measured structure from which it began. The calculation leaves out thermal and zero-point expansion."]}, "run_times": {"this_property": ["Our DFT code, r²SCAN+rVV10 single point with Bader charges (64 atoms, 60 k-points): 29 s on 16 vCPUs (AMD EPYC)."]}}